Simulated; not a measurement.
{"formula": "Pd3Pt4Ge", "space_group": "I4/mmm", "property": "relaxed structure and formation energy", "method": {"name": "r²SCAN", "program": "dft", "known_error": "On alloys and other crystals with few anions or none in our tests, it missed measured formation enthalpies by 0.05 eV per atom and volumes by 1.5% on average. Its competing phases and elements may have used any of our builds. Put on one zero, their energies agreed within 0.13 meV per atom in nine of ten, but about one magnetic run in fifty ended in another state."}, "notes": ["A learned potential took the relaxation's first steps, and DFT finished it. No distortion of lower symmetry was looked for, except any that an order of spins or orbitals brings, so the crystal may be unstable against one.", "The values with spin–orbit coupling rest on a further run, with no atom moved. All the others leave it out.", "The hull is built from a list of measured and predicted phases of these elements, in the same method. Most of those were relaxed by a learned potential and then loosely by DFT, which in a few left the potential's cell as it was.", "In our tests the cohesive energies of 22 transition metals missed by 0.4 eV per atom on average, and a compound carries its elements' errors in proportion.", "The states at the Fermi level are averaged over about 0.1 eV.", "A label such as Pd1 counts that element's sites, in the structure's order.", "The formation energy is relative to fcc Pd (ferromagnetic in r²SCAN, unlike the real metal; the moments lower that metal by about 10 meV per Pd atom), fcc Pt and diamond Ge.", "Our list of phases has no other structure of this formula, so none was compared."], "caution": "Some of these results are doubtful; see the notes after them.", "values": {"formation_energy_eV_per_atom": -0.159, "energy_above_hull_meV_per_atom": 61, "cohesive_energy_eV_per_atom": 5.02, "band_gap_eV": 0.0, "states_at_fermi_level_per_eV_per_atom": 1.14, "unenhanced_sommerfeld_coefficient_mJ_per_K2_per_mol_of_atoms": 2.69, "density_g_per_cm3": 16.21, "volume_Å3_per_atom": 15.01, "magnetic_order": "none", "formation_energy_with_spin_orbit_eV_per_atom": -0.149, "band_gap_with_spin_orbit_eV": 0.0, "states_at_fermi_level_with_spin_orbit_per_eV_per_atom": 0.98, "dimensions_of_bonding": 3, "is_polar": false, "nearest_neighbours_Å": {"Pd–Pt": 2.71, "Pt–Ge": 2.71}, "neighbours": {"Pd1": "8 Pt at 2.71 Å and 4 Ge at 2.80 Å [cuboctahedron]", "Pd2": "8 Pt (4 at 2.78 and 4 at 2.82 Å) and 4 Pd at 2.80 Å [cuboctahedron]", "Pt": "6 Pd (2 at 2.71, 2 at 2.78 and 2 at 2.82 Å), 2 Ge at 2.71 Å and 4 Pt at 2.80 Å [cuboctahedron]", "Ge": "8 Pt at 2.71 Å and 4 Pd at 2.80 Å [cuboctahedron]"}, "shortest_distances_of_other_pairs_Å": {"Ge–Ge": 3.96}, "lowest_mixture_of_other_formulas": [{"formula": "Pd3Ge", "space_group": "Pnma", "share_of_atoms": 0.5, "formation_energy_eV_per_atom": -0.439, "structure_is_by_analogy": true}, {"formula": "Pt", "share_of_atoms": 0.5}], "energy_above_that_mixture_meV_per_atom": 61}, "structure": {"cell": {"a": 3.958, "c": 15.328}, "sites": [["Pd", "2a", 0, 0, 0], ["Pd", "4e", 0, 0, 0.248], ["Pt", "8g", 0, 0.5, 0.121], ["Ge", "2b", 0, 0, 0.5]], "relaxed_in": "r²SCAN", "before_relaxation": {"source": "a calculated one from the Alexandria database", "space_group": "I4/mmm", "cell": {"a": 3.973, "c": 15.642}, "sites": [["Pd", "2a", 0, 0, 0], ["Pd", "4e", 0, 0, 0.248], ["Pt", "8g", 0, 0.5, 0.1218], ["Ge", "2b", 0, 0, 0.5]]}}, "notes_on_the_results": {"notes": ["No lower state came from starting with parallel or opposed spins.", "Spin–orbit coupling's change in the states at the Fermi level is so large that it may come from a sharp peak in the density of states, and is then unreliable."]}, "run_times": {"relaxation_and_ground_state": ["The learned potential PET-MAD, first guess at the structure, which DFT may not use (8 atoms): 9 s on 4 vCPUs (AMD EPYC).", "r²SCAN single point, 16 runs: from 9 s (8 atoms, 243 k-points, light settings) to 30 s (16 atoms, 196 k-points, spin-polarised, light settings) on 4 vCPUs (AMD EPYC), summing to 4.0 min.", "r²SCAN single point, 2 runs (16 atoms, 200 k-points, spin-polarised, light settings): 14 to 15 s each on 16 vCPUs (AMD EPYC).", "r²SCAN relaxation (8 atoms, 400 k-points, 6 steps): 22 s on 4 vCPUs (AMD EPYC).", "r²SCAN single point with band energies (8 atoms, 400 k-points, bands at 172 k-points): 23 s on 4 vCPUs (AMD EPYC).", "r²SCAN single point with density of states (8 atoms, 144 k-points, 1,152-point k-mesh for the density of states): 12 s on 4 vCPUs (AMD EPYC).", "r²SCAN+SOC single point with density of states (8 atoms, 144 k-points, 1,152-point k-mesh for the density of states): 18 s on 16 vCPUs (AMD EPYC).", "Together these used 33 vCPU-minutes."]}}